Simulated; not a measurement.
{"formula": "MoPt7", "space_group": "I4/mmm", "property": "magnetic moments under pressure", "method": {"name": "r²SCAN, from cells of slightly less and more volume with the shape and atoms relaxed, at 0 K", "program": "dft", "known_error": "In our tests of r²SCAN on three strongly magnetic metals, the net moment's fall with pressure was within 12% of the measured one in two of them, but three times too small in YFe₂, and in 29 crystals whose d ln m/d ln V was 1 or more, another meta-GGA found no magnetic order in half, and typically differed by a factor of two in the rest."}, "notes": ["The values leave out spin–orbit coupling.", "The remaining notes are on the crystal's structure and ground state.", "r²SCAN can give a metal moments that are too large, or that the real one lacks, and can choose the wrong order."], "structure": {"cell": {"a": 3.94, "c": 15.748}, "sites": [["Mo", "2a", 0, 0, 0], ["Pt", "2b", 0, 0, 0.5], ["Pt", "4e", 0, 0, 0.2527], ["Pt", "8g", 0, 0.5, 0.1206]], "relaxed_in": "r²SCAN", "starting_structure": "a calculated one from the Alexandria database"}, "values": {"log_moment_slope_with_log_volume": 3.26, "hydrostatic_bulk_modulus_GPa": 272}, "ground_state": {"method": "r²SCAN", "program": "dft", "energy_above_hull_meV_per_atom": 49, "magnetic_order": "ferromagnetic"}, "notes_on_the_results": {"notes": ["With 2% less and more volume (steps of 0.02 in ln V), and the shape and atoms relaxed, in the same magnetic order, the pressure changes by +5.74 and −5.14 GPa, which is a bulk modulus of 272 GPa. Each 1% of volume changes a by 0.33% and c by 0.33%.", "The integral of the spin density's size, which is 0.13 μB per atom, changes by −6.38% when squeezed and by +6.67% when stretched, so d ln m/d ln V is 3.26. The net moment changes by −0.055 and +0.058 μB per formula unit.", "The remaining notes are on the crystal's structure and ground state.", "Spin–orbit coupling takes the ground state's largest spin moment from 0.66 to 0.45 μB."]}, "run_times": {"this_property": ["r²SCAN relaxation in a fixed cell, 5 runs (8 atoms, 800 k-points, spin-polarised): from 15 s to 35 s (both of those: 3 steps) on 16 vCPUs, summing to 2.2 min."]}}